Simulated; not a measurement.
{"formula": "EuCuTeF", "space_group": "P4/nmm", "property": "Mössbauer parameters", "of": {"nucleus": "151Eu"}, "method": {"name": "r²SCAN", "program": "dft", "known_error": "In our tests its isomer shifts missed 26 measured ones by 1.3 mm/s on average, of a range of 14."}, "notes": ["The parameters are for atoms at rest. Velocities are for the γ ray of 21.54 keV. The coupling is eQVzz, for the ground level's tabulated quadrupole moment Q of +903 mb (Stone, IAEA, INDC(NDS)-0833, 2021).", "The isomer shift is against EuF₃, from the density at the nucleus by a straight line that is fitted to the measured shifts of 26 sites. It spreads the shifts of Eu(II) about half as widely again as they are measured. For Eu(III) it has held only in oxides and a fluoride. Beside Cl and Br, r²SCAN left that ion partly divalent, and its shift 4 mm/s too low. We haven't compared this nucleus's calculated couplings with measured ones.", "Spin–orbit coupling is left out, which can move the gradients at and beside Eu and Te. In our tests it moved some heavy elements' by next to nothing, and Bi's in Bi₂Se₃ by over half.", "The gradients are those of the magnetic state, whose order, uneven filling of the orbitals or slight distortion can give a site a gradient or an asymmetry that the structure's symmetry forbids.", "The line was fitted to shifts from −13.6 to +0.8 mm/s, so one outside that range may be further off.", "The remaining notes are on the crystal's structure and ground state.", "r²SCAN can make the volume of a compound of divalent Eu 5% too small.", "r²SCAN puts europium's filled 4f states too high, so the real gap may be much wider than r²SCAN's.", "With spin–orbit coupling a gap in r²SCAN is usually too narrow, so it needn't be nearer the real one than the gap without.", "r²SCAN can choose the wrong magnetic order, or give one to a crystal that really has none."], "caution": "The crystal's structure or ground state is in some doubt; see the notes after the results.", "structure": {"origin_choice": 2, "cell": {"a": 4.205, "c": 9.148}, "sites": [["Eu", "2c", 0.25, 0.25, 0.3493], ["Cu", "2a", 0.75, 0.25, 0], ["Te", "2c", 0.25, 0.25, 0.8232], ["F", "2b", 0.75, 0.25, 0.5]], "relaxed_in": "r²SCAN", "starting_structure": "a calculated one from the Materials Project"}, "values": {"sites": {"Eu": {"isomer_shift_mm_per_s": -13.9, "quadrupole_coupling_mm_per_s": 6.84, "Vzz_1e21_V_per_m2": 5.44, "asymmetry": 0, "Vzz_axis": "along c"}}}, "ground_state": {"method": "r²SCAN", "program": "dft", "energy_above_hull_meV_per_atom": 37, "magnetic_order": "ferromagnetic", "kind_of_order_is_decided_in_this_method": false}, "notes_on_the_results": {"notes": ["No hyperfine field is given, since in our tests at Eu and Gd its contact part was 3 to 8 times the whole measured field.", "The remaining notes are on the crystal's structure and ground state.", "Going by its formulas, the lowest mixture of competing phases holds more trivalent Eu than the crystal does. r²SCAN binds that ion too weakly, and so puts the crystal too low against that mixture.", "The magnetic order is undecided, since the lowest states are too close to rank with confidence.", "The gap depends on the order: in r²SCAN and on the same k-points, another state, with opposed spins and no net moment, has a gap that is 0.06 eV wider."]}, "run_times": {"this_property": ["r²SCAN single point with electric field gradients (8 atoms, 256 k-points, spin-polarised): 45 s on 4 vCPUs (AMD EPYC)."]}}